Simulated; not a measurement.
{"formula": "CsBiVI6", "space_group": "P312", "property": "Bader charges", "method": {"name": "r²SCAN+U+rVV10 (U = 1 eV on V), with Bader's analysis of the density", "program": "our DFT code", "known_error": "In our tests on over 100 crystals, our DFT code's and VASP's mean charges of an element differed by 0.01 e in the median, and by about 0.3 e at most, in perchlorates, where our DFT code's match a calculation with all the electrons."}, "notes": ["A Bader charge is not an oxidation state: in a salt it's usually smaller, and in an alloy it also counts how the atoms share the space.", "Our own script averages the atoms' charges, and gives any maximum of the density on a bond between two like atoms of a non-metal or metalloid to those atoms.", "The values leave out spin–orbit coupling.", "The remaining notes are on the crystal's structure and ground state.", "In our tests on five chlorides and bromides, the gap in r²SCAN with a U was up to 1.5 eV too narrow.", "With spin–orbit coupling a gap in r²SCAN+U+rVV10 is usually too narrow, so it needn't be nearer the real one than the gap without.", "r²SCAN+U+rVV10 can choose the wrong magnetic order, or give one to a crystal that really has none."], "caution": "The crystal's structure or ground state is in some doubt; see the notes after the results.", "structure": {"cell": {"a": 7.611, "c": 8.563}, "sites": [["Cs", "1a", 0, 0, 0], ["Bi", "1d", "1/3", "2/3", 0.5], ["V", "1f", "2/3", "1/3", 0.5], ["I", "6l", 0.3722, 0.021, 0.3007]], "relaxed_in": "r²SCAN+U+rVV10 (U = 1 eV on V)", "starting_structure": "a calculated one from the Alexandria database"}, "values": {"mean_charges_e": {"Cs": 0.84, "Bi": 1.21, "V": 1.24, "I": -0.55}, "mean_basin_volumes_Å3": {"Cs": 40.7, "Bi": 24.4, "V": 13.6, "I": 50.9}}, "ground_state": {"method": "r²SCAN+U+rVV10", "program": "our DFT code", "energy_above_hull_meV_per_atom": 65, "magnetic_order": "ferromagnetic", "kind_of_order_is_decided_in_this_method": false}, "notes_on_the_results": {"notes": ["The basins leave out 11% of the cell, where the density is under 0.001 electrons per bohr³.", "The remaining notes are on the crystal's structure and ground state.", "The magnetic order is undecided, since the lowest states are too close to rank with confidence. The spins lie 7.6 Å or more apart and hardly couple, so they would be paramagnetic at all but the lowest temperatures.", "The gap depends on the order: in r²SCAN+U+rVV10 and on the same k-points, another state, with opposed spins and no net moment, has a gap that is 0.09 eV wider."]}, "run_times": {"this_property": ["Our DFT code, r²SCAN+U+rVV10 single point with Bader charges (9 atoms, 192 k-points, spin-polarised): 68 s on 16 vCPUs (Intel Xeon)."]}}